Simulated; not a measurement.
{"formula": "NbN", "space_group": "Fm-3m", "property": "core-level shift in X-ray photoemission", "of": {"line": "N 1s", "reference": "TiN, in space group 225"}, "method": {"name": "r²SCAN without spin–orbit coupling, with a core electron lifted to the Fermi level on one atom in a supercell of 32 atoms, and the valence electrons relaxed (ΔSCF). Our own script subtracts the reference crystal's result", "program": "VASP 6.6.1", "known_error": "In our tests on 43 lines of metals it missed the measured shifts by 0.3 eV on average, and Pd's and Pt's in intermetallics were about 0.6 too high."}, "notes": ["A positive shift is a higher binding energy than the reference's. The initial-state part is from the level's depth in the ground state, and the screening part is positive where the hole is screened less well than in the reference. Satellites, vibrations and surfaces are left out.", "The level's depth is from the crystal's own cell, and the screening part from two runs of the supercell with the same settings, with the hole and without. There the hole's atom is a species of its own, and the others may have softer PAW files.", "The reference was calculated at its measured structure.", "The remaining notes are on the crystal's structure and ground state.", "A real form can lie above another if it is made at high pressure or temperature. DFT can also misrank two forms, as r²SCAN puts rutile above anatase, and hcp Co above bcc."], "caution": "The crystal's structure or ground state is in some doubt; see the notes after the results.", "structure": {"cell": {"a": 4.411}, "sites": [["Nb", "4a", 0, 0, 0], ["N", "4b", 0.5, 0.5, 0.5]], "relaxed_in": "r²SCAN", "starting_structure": "a measured one from the Crystallography Open Database"}, "values": {"binding_energy_from_the_fermi_level_eV": 397.72, "binding_energy_shift_eV": 0.55, "initial_state_part_eV": 0.78, "screening_part_eV": -0.23, "counted_from": "the Fermi level", "reference_counted_from": "the Fermi level"}, "ground_state": {"method": "r²SCAN", "program": "our DFT code", "energy_above_hull_meV_per_atom": 231, "magnetic_order": "none"}, "notes_on_the_results": {"notes": ["The remaining notes are on the crystal's structure and ground state.", "The crystal lies 231 meV per atom above another structure of this formula, one built by analogy with a form of TaN, in space group P-62m.", "Another structure of this formula, one from the Materials Project in space group P-6m2, lies 225 meV per atom below the crystal."]}, "run_times": {"this_property": ["VASP, r²SCAN ground state with its core levels, 2 runs (2 atoms): 15 s (21×21×21 k-mesh) and 46 s (22×22×22 k-mesh) on 16 vCPUs (AMD EPYC).", "VASP, r²SCAN ΔSCF core-level binding energy from a ground state and a core-hole run, 2 runs (4×4×4 k-mesh): 2.5 min (32 atoms) and 6.1 min (54 atoms) on 16 vCPUs (AMD EPYC).", "Together these used 2.6 vCPU-hours.", "Its runs, timed or not, include those on its reference."]}}